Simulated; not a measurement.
{"formula": "YbCu2Si2", "space_group": "I4/mmm", "property": "Bader charges", "method": {"name": "r²SCAN, with Bader's analysis of the density", "program": "our DFT code", "known_error": "In our tests on over 100 crystals, our DFT code's and VASP's mean charges of an element differed by 0.01 e in the median, and by about 0.3 e at most, in perchlorates, where our DFT code's match a calculation with all the electrons."}, "notes": ["A Bader charge is not an oxidation state: in a salt it's usually smaller, and in an alloy it also counts how the atoms share the space.", "Our own script averages the atoms' charges, and gives any maximum of the density on a bond between two like atoms of a non-metal or metalloid to those atoms.", "Electrons between the atoms, as in an electride, count as an atom's unless the density has a maximum there.", "The values leave out spin–orbit coupling.", "The remaining notes are on the crystal's structure and ground state.", "r²SCAN binds trivalent Yb too weakly, by about 0.6 eV for each Yb atom beyond its usual error, and divalent YbCl₂ by 0.4, in our tests against measurement. It also puts Yb's filled 4f levels too high, which narrows the gap of a compound of divalent Yb or closes it."], "caution": "The crystal's structure or ground state is in some doubt; see the notes after the results.", "structure": {"cell": {"a": 3.961, "c": 9.881}, "sites": [["Yb", "2a", 0, 0, 0], ["Cu", "4d", 0, 0.5, 0.25], ["Si", "4e", 0, 0, 0.3819]], "relaxed_in": "r²SCAN", "starting_structure": "a calculated one from the Materials Project"}, "values": {"mean_charges_e": {"Yb": 1.46, "Cu": -0.3, "Si": -0.43}, "mean_basin_volumes_Å3": {"Yb": 15.0, "Cu": 14.0, "Si": 17.3}}, "ground_state": {"method": "r²SCAN", "program": "our DFT code", "energy_above_hull_meV_per_atom": 0, "magnetic_order": "none"}, "notes_on_the_results": {"notes": ["The remaining notes are on the crystal's structure and ground state.", "Spin–orbit coupling takes the ground state's density of states at the Fermi level from 0.52 to 0.89 per eV per atom. So large a change may come from a sharp peak, and is then unreliable."]}, "run_times": {"this_property": ["Our DFT code, r²SCAN single point with Bader charges (5 atoms, 1,200 k-points): 15 s on 4 vCPUs (AMD EPYC)."]}}